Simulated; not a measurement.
{"formula": "BaMo(AsO4)2", "space_group": "P-3", "property": "refractive index and optical absorption", "method": {"name": "r²SCAN+U by independent particles, moved to HSE06's gap, without excitons, local fields, phonons or spin–orbit coupling", "program": "dft", "known_error": "We have no test on magnets, and in our tests on 54 other crystals with direct gaps over 1.2 eV, it missed the refractive index measured below the gap by 3% on average."}, "notes": ["In a magnet one shift for all transitions is crude, and those within an ion's own shell, which colour many such crystals, are missing.", "The onsets share the error of HSE06's gap. In our one test on a magnet of a 4d or 5d metal HSE06's gap was about 2 eV wider than the measured one, and in 44 magnetic insulators of 3d metals it missed by 0.7 eV on average.", "The remaining notes are on the crystal's structure and ground state.", "The gap in r²SCAN+U may be too narrow, but a U on Mo or W can also open a gap in a crystal that is really a metal.", "r²SCAN+U can choose the wrong magnetic order, or give one to a crystal that really has none."], "caution": "Some of these results are doubtful; see the notes after them.", "structure": {"cell": {"a": 5.048, "c": 7.921}, "sites": [["Ba", "1a", 0, 0, 0], ["Mo", "1b", 0, 0, 0.5], ["As", "2d", "1/3", "2/3", 0.2746], ["O", "2d", "1/3", "2/3", 0.0649], ["O", "6g", 0.034, 0.3289, 0.3407]], "relaxed_in": "r²SCAN+U (U = 2.7 eV on Mo)", "starting_structure": "a calculated one from the Alexandria database"}, "values": {"refractive_index_at_long_wavelengths": 1.92, "electronic_permittivity": 3.69, "refractive_index_at_589_nm": 1.99, "refractive_index_at_589_nm_by_polarisation": {"across c": 1.99, "along c": 1.98}, "birefringence_at_long_wavelengths": 0.011, "birefringence_at_589_nm": 0.021, "abbe_number": null, "onset_of_direct_absorption_at_1_per_μm_eV": 2.3, "onset_above_band_gap_eV": 0.1, "onset_of_direct_absorption_at_10_per_μm_eV": 4.07, "direct_absorption_at_589_nm_per_μm": 0, "efficiency_of_an_ideal_solar_cell_0.5_μm_thick_by_direct_absorption_percent": 4.6}, "ground_state": {"method": "r²SCAN+U", "program": "dft", "energy_above_hull_meV_per_atom": 16, "magnetic_order": "antiferromagnetic"}, "notes_on_the_results": {"notes": ["Every transition is moved up by 0.29 eV, which makes the least direct gap 2.21 eV, as in HSE06. That is also its band gap, to within 0.02 eV.", "The transition across r²SCAN+U's least direct gap is forbidden or nearly so: its Kane energy 2|p|²/m is under 0.01 eV. The first transition at that point whose mean Kane energy is 1 eV or more lies 2.86 eV higher.", "Some polarisation reaches 1 per μm at 2.25 eV, but from 2.48 to 3.32 eV none does, and only at 3.46 eV do they all. By axis, it is first reached at 2.27 eV across c and 3.46 eV along c. In between, the strongest absorption falls back to 0.00 per μm, at 2.68 eV.", "Up to 9 eV, the mean ε₂, smoothed by 0.1 eV, has peaks of 1.4 at 4.2 eV, 1.9 at 5.4 eV and 4.1 at 7.6 eV.", "The mean index rises by 0.0217 from 656 to 486 nm, for an Abbe number of 45.5, which doesn't count, since the crystal absorbs at or near those wavelengths.", "Sunlight (AM1.5G) offers 10.6 mA/cm² above the band gap of 2.20 eV, of which a film 500 nm thick on a mirror, with no reflection at its front, absorbs 2.7. With only the radiative loss of a perfect absorber with that gap, a film's efficiency would be 4.6%.", "The order of its spins splits polarisations that the given structure makes alike, so the spread of the onsets is unsure, and the birefringence may owe something to that order.", "A weaker band lies below the main absorption, and the onset at 1 per μm may be either's.", "HSE06 can hold up moments and open a false gap in a compound of a 4d or 5d metal that is really a metal, as many ruthenates and molybdates are."]}, "run_times": {"this_property": ["HSE06 single point with band energies, 2 runs (24 atoms, 24 k-points, bands at 5 k-points, spin-polarised): 85 to 99 s each on 16 vCPUs (AMD EPYC).", "PBEsol+U single point, 2 runs (24 atoms, 12 k-points, spin-polarised): 12 s each on 4 vCPUs (AMD EPYC).", "PBEsol+U search for the lowest filling of the orbitals (24 atoms, 12 k-points, spin-polarised, light settings): 73 s on 4 vCPUs (AMD EPYC).", "r²SCAN+U single point with independent-particle optics (24 atoms, 144 k-points, 196 bands, k·p interpolation between the k-points, spin-polarised): 2.7 min on 16 vCPUs (AMD EPYC).", "r²SCAN+U single point with independent-particle optics (24 atoms, 144 k-points, 1 k-point for the optics, 55 empty bands, spin-polarised): 56 s on 16 vCPUs (AMD EPYC).", "Together these used 1.9 vCPU-hours."]}}